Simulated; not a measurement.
{"formula": "MgGaAlSe4", "space_group": "I-4", "property": "spin–orbit splittings at the band edges", "method": {"name": "r²SCAN with spin–orbit coupling", "program": "dft", "known_error": "In our tests on 11 semiconductors with no atom heavier than tellurium, r²SCAN's split-off energies were typically 5% under the measured ones (in Carrier and Wei, arXiv:cond-mat/0403409), while its gaps are usually too narrow, and its spin splittings have had only one test against measurement (Sakano et al., arXiv:1205.3005)."}, "notes": ["The bands, and so the gap, were made self-consistent with spin–orbit coupling, with no atom moved.", "Coordinates of k are in the reciprocal axes of the conventional cell.", "The remaining notes are on the crystal's structure and ground state.", "The gap in r²SCAN+rVV10 is typically 20 to 30% too narrow, by our tests."], "structure": {"cell": {"a": 5.734, "c": 10.713}, "sites": [["Mg", "2a", 0, 0, 0], ["Ga", "2c", 0, 0.5, 0.25], ["Al", "2b", 0, 0, 0.5], ["Se", "8g", 0.2318, 0.2414, 0.6338]], "relaxed_in": "r²SCAN+rVV10", "starting_structure": "a calculated one from the Open Quantum Materials Database"}, "values": {"r²SCAN_gap_without_the_coupling_eV": 2.96, "r²SCAN_gap_with_the_coupling_eV": 2.86, "valence_top_at": "near k = (0.03, 0.01, 0)", "conduction_bottom_at": "Γ", "valence_split_off_energy_eV": 0.37, "valence_spin_splitting_meV": 19, "valence_spin_splitting_coefficient_α_eV_Å": 0.24, "conduction_spin_splitting_meV": 0, "conduction_spin_splitting_coefficient_α_eV_Å": "under 0.05"}, "ground_state": {"method": "r²SCAN+rVV10", "program": "dft", "energy_above_hull_meV_per_atom": 1, "magnetic_order": "none"}, "notes_on_the_results": {"notes": ["Without the coupling, the valence edge at Γ has three levels within 78 meV. With it, the second pair of levels there lies 59 meV lower than the first, and the third 402 meV lower. That fits one threefold level which the crystal field has split, with a split-off energy of 367 meV, though the levels' orbitals weren't examined.", "Without the coupling, the conduction edge isn't a threefold level that lies clear of the other bands, so it gets no split-off energy.", "Spins at the valence edge: the band's two branches lie 19 meV apart. The edge lies 0.036 Å⁻¹ from Γ, where time reversal makes them meet, and 2.6 meV higher than the band there. Near Γ they part by 2αk, with a linear coefficient α of 0.24 eV Å across [0 0 1] and next to nothing along it. The spins turn the opposite way to k as k goes round the point, in Dresselhaus's pattern. Their component along any one axis makes up at most 50% of their squared length, with each direction of k weighted by its splitting squared. Rashba's pattern makes up 0% of the spins' squared length, with the same weights.", "Spins at the conduction edge: the band's two branches lie within 1 meV of each other. Near Γ they have no splitting that is linear in k, or one with a coefficient under 0.05 eV Å. The fit gives about 0.033, which is too small to be resolved here."]}, "run_times": {"this_property": ["r²SCAN single point, 2 runs (7 atoms): 10 s (4×4×4 k-mesh) and 15 s (245 k-points) on 4 vCPUs (AMD EPYC).", "r²SCAN single point with band energies, 2 runs (7 atoms, 4×4×4 k-mesh): 8 s (bands at 3 k-points) and 18 s (bands at 62 k-points) on 4 vCPUs (AMD EPYC).", "r²SCAN+SOC single point with band energies (7 atoms, 4×4×4 k-mesh, with a search for the band edges over many further k-points): 21 s on 16 vCPUs (AMD EPYC).", "Together these used 9.0 vCPU-minutes."]}}